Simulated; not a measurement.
{"formula": "BeO", "space_group": "P4_2/mnm", "property": "surface energy and band edges", "of": {"face": "(0 0 1)", "termination": "BeO, with BeO at 1.34 Å beneath it as cut"}, "method": {"name": "r²SCAN on a slab, with HSE06 for the band edges that are marked so", "program": "dft", "known_error": "In our tests on ten faces, ionisation energies were on average 0.4 eV off in HSE06 and 0.8 in r²SCAN, and up to 1.1 and 1.7 too low (MgO), and seven faces' affinities 0.3 and 0.4 eV off on average, and up to 0.9 and 1.2; the surface energy is untested."}, "notes": ["The band edges are the crystal's own, and leave out the face's states in the gap.", "The cut breaks 18.9 Be–O (1.61 Å) bonds per nm², for the two new faces together.", "The slab is bare and stoichiometric. A learned potential (PET-OMat) chose its cut and starting positions, from which r²SCAN relaxed it, with its middle held. A reconstruction may have been missed.", "The remaining notes are on the crystal's structure and ground state.", "A real form can lie above another if it is made at high pressure or temperature. DFT can also misrank two forms, as r²SCAN puts rutile above anatase, and hcp Co above bcc.", "The gap in r²SCAN is typically 20 to 30% too narrow, by our tests."], "caution": "Some of these results are doubtful; see the notes after them.", "values": {"surface_energy_J_per_m2": 1.97, "ionisation_energy_eV": 7.53, "electron_affinity_eV": -0.55, "ionisation_energy_hse06_eV": 8.3, "electron_affinity_hse06_eV": -0.84, "gap_at_face_eV": 6.25, "filled_surface_states_above_valence_top_eV": 0.23, "empty_surface_states_below_conduction_bottom_eV": 1.61, "tensile_surface_stress_averaged_over_directions_N_per_m": -0.6, "outer_atoms_move_out_from_slab_middle_A": {"Be": -0.19, "O": -0.02}}, "measured": ["Measured on BeO (P63mc): electron affinity 1.5 eV."], "structure": {"cell": {"a": 4.604, "c": 2.683}, "sites": [["Be", "4f", 0.1733, 0.1733, 0], ["O", "4g", 0.1889, 0.8111, 0]], "relaxed_in": "r²SCAN", "starting_structure": "a calculated one from the Materials Project", "slab": {"atoms": 48, "thickness_A": 16.1, "surface_cell": {"a": 4.6, "b": 4.6, "gamma": 90.0}}}, "ground_state": {"method": "r²SCAN", "program": "dft", "energy_above_hull_meV_per_atom": 15, "magnetic_order": "none"}, "notes_on_the_results": {"notes": ["The lowest of the face's empty states lies only 1.06 eV under the vacuum level, and so may reach well outside the face.", "The gap is wider than any in our tests, so the band edges may be off by more than in those.", "The remaining notes are on the crystal's structure and ground state.", "The crystal lies 15 meV per atom above another structure of this formula, a measured one (COD 9008861) in space group P6_3mc."]}, "run_times": {"this_property": ["The learned potential PET-OMat, first guess at the structure, which DFT may not use (8 atoms): 12 s on 4 vCPUs (AMD EPYC).", "The learned potential PET-OMat, screening and relaxations of candidate slabs, 3 runs (at most 128 atoms): from 34 s (1 face) to 4.4 min (13 faces) on 16 vCPUs (AMD EPYC), summing to 5.7 min.", "r²SCAN relaxation in a fixed cell, 6 runs (cell with vacuum): from 7 s (24 atoms, 24 k-points, 4 steps) to 13 s (40 atoms, 24 k-points, 4 steps) on 16 vCPUs (AMD EPYC), summing to 60 s.", "r²SCAN single point, 10 runs: from 4 s (8 atoms, 256 k-points) to 17 s (32 atoms, 32 k-points, cell with vacuum) on 4 vCPUs (AMD EPYC), summing to 88 s.", "r²SCAN single point, 2 runs (cell with vacuum): 7 s (40 atoms, 40 k-points) and 9 s (48 atoms, 32 k-points) on 16 vCPUs (AMD EPYC).", "r²SCAN single point with band energies, 3 runs (cell with vacuum): from 13 s (48 atoms, 25 k-points, bands at 17 k-points) to 19 s (40 atoms, 40 k-points, bands at 43 k-points) on 16 vCPUs (AMD EPYC), summing to 47 s.", "r²SCAN single point with band energies, 2 runs (8 atoms, bands at 1 k-point): 4 s (108 k-points) and 4 s (128 k-points) on 4 vCPUs (AMD EPYC).", "HSE06 single point with band energies (8 atoms, 108 k-points, bands at 1 k-point): 7 s on 16 vCPUs (Intel Xeon).", "HSE06 single point, 3 runs (cell with vacuum): from 20 s (24 atoms, 15 k-points) to 1.7 min (32 atoms, 10 k-points) on 16 vCPUs (AMD EPYC), summing to 2.5 min.", "Together these used 2.9 vCPU-hours.", "These runs were for 3 cuts of its faces together."]}}